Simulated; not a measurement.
{"formula": "Pb2VO2(SeO3)2Cl", "space_group": "P2_1", "property": "a calculation that gave no result", "of": "the paramagnet's gap, local moments and mass enhancement, from its d electrons' repulsion", "method": {"name": "DFT+DMFT, starting from the crystal as relaxed in r²SCAN", "program": "Quantum ESPRESSO 7.5", "settings": {"double_counting": "following", "kelvin": 600, "anion_u": true}, "in_general": "Dynamical mean-field theory solves open d shells' density–density repulsion by quantum Monte Carlo, without magnetic order, spin–orbit coupling or correlations between atoms. It starts from DFT, with a fixed U lowering anions' p levels. U is from linear response (±0.5 eV), and J 70% of the atom's. Gaps are mostly within 1 eV of measurement (Fe₂O₃'s is nearly doubled), γ within about threefold. Some Mott insulators stay metallic. Its bands are r²SCAN's, or PBEsol's if that loop fails, lets a d count run away or loses a high spin. In our tests its gaps on r²SCAN's and PBEsol's bands differed by up to about 0.8 eV, either way. On r²SCAN's its γ was lower in 9 of 10 metals, typically by 15%, and so further below measurement in 8. On r²SCAN's bands over a third of the high-spin oxides of Mn, Fe and Co didn't settle, and so got no values. On PBEsol's, the fluoride MnF₂'s gap is 2 to 4 eV too narrow. Quantum ESPRESSO gives the bands and U. TRIQS gives the orbitals and lattice sums, and w2dynamics the Monte Carlo, which TRIQS repeats. Our own scripts run the loop, fit the self-energy, and derive gaps, masses and γ."}, "notes": ["Its times may leave out other runs that it had begun."], "structure": {"cell": {"a": 8.404, "b": 5.297, "c": 10.774, "beta": 112.11}, "sites": [["Pb", "2a", 0.1771, 0, 0.1862], ["Pb", "2a", 0.2982, 0.4585, 0.5028], ["V", "2a", 0.3517, 0.4724, 0.94], ["Se", "2a", 0.1265, 0.963, 0.8052], ["Se", "2a", 0.4897, 0.4534, 0.2737], ["Cl", "2a", 0.1212, 0.9408, 0.4424], ["O", "2a", 0.0864, 0.4136, 0.2555], ["O", "2a", 0.1352, 0.2333, 0.8939], ["O", "2a", 0.1843, 0.7366, 0.934], ["O", "2a", 0.3268, 0.3848, 0.127], ["O", "2a", 0.3341, 0.5108, 0.7862], ["O", "2a", 0.4188, 0.709, 0.334], ["O", "2a", 0.4409, 0.2278, 0.3698], ["O", "2a", 0.4734, 0.1547, 0.969]], "relaxed_in": "r²SCAN", "starting_structure": "a measured one from the Crystallography Open Database"}, "notes_on_the_results": {"notes": ["In PBEsol without spin, the d shell of V has under 0.25 states in the nearest 1.5 eV of the filled bands or of the empty ones. That is this method's cut-off, so it finds no open shell to correlate."]}, "run_times": {"this_calculation": ["Quantum ESPRESSO, PBEsol ground state with its orbital projections (28 atoms): 1.7 min on 16 vCPUs (AMD EPYC)."]}}